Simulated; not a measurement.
{"formula": "CaZnF5", "space_group": "C2/c", "property": "plasma frequency and Fermi velocity", "method": {"name": "r²SCAN", "program": "The DFT code and BoltzTraP2 26.3.1", "known_error": "In our tests on 28 metals, its plasma frequencies missed the measured ones by 13% in the median and were mostly too high, most of all in the magnets Fe and FeSn, at 1.7 and 2.6 times the measured."}, "notes": ["BoltzTraP2 interpolated the bands from 846 irreducible k-points. The sums over the Fermi surface are at 300 K, without spin–orbit coupling. The plasma frequency is Drude's, unscreened. All electrons are taken to have one mean free path λ, which isn't calculated. Correlations that make electrons heavier are left out.", "These are the figures of the magnetic order that is given, and can change much with that order.", "The remaining notes are on the crystal's structure and ground state.", "Without a U, r²SCAN can turn an insulating oxide or halide with moments into a metal.", "r²SCAN can give a metal moments that are too large, or that the real one lacks, and can choose the wrong order."], "caution": "Some of these results are doubtful; see the notes after them.", "structure": {"cell": {"a": 8.982, "b": 6.369, "c": 7.718, "beta": 115.49}, "sites": [["Ca", "4e", 0, 0.4502, 0.25], ["Zn", "4a", 0, 0, 0], ["F", "4e", 0, 0.08, 0.25], ["F", "8f", 0.0077, 0.3019, 0.9714], ["F", "8f", 0.2267, 0.0138, 0.6157]], "relaxed_in": "r²SCAN", "starting_structure": "a calculated one from the Alexandria database"}, "values": {"plasma_frequency_eV": 1.14, "rms_fermi_velocity_1e5_m_per_s": 1.74, "resistivity_times_mean_free_path_1e-16_ohm_m2": 67.3, "lowest_plasma_frequency_eV": 0.86, "highest_plasma_frequency_eV": 1.41, "resistivity_times_mean_free_path_along_best_axis_1e-16_ohm_m2": 44.9, "resistivity_times_mean_free_path_along_worst_axis_1e-16_ohm_m2": 115, "spin_polarisation_of_current_percent": -100}, "ground_state": {"method": "r²SCAN", "program": "dft", "energy_above_hull_meV_per_atom": 67, "magnetic_order": "ferromagnetic", "kind_of_order_is_decided_in_this_method": false}, "notes_on_the_results": {"notes": ["The plasma frequency is 1.41 eV along b, 1.10 at 2° from c and 0.86 at 2° from the normal to the bc plane, with a root mean square of 1.14.", "The resistivity times λ is 44.9 × 10⁻¹⁶ Ω m² along b, 73.4 along c and 115 normal to the bc plane, with a harmonic mean of 67.3.", "The mean plasma frequency is 0.00 eV for the majority spin and 1.14 eV for the minority spin, which add in squares. In these sums the two spins have 0.00 and 0.24 states per eV and atom. With one relaxation time, the current's spin polarisation is 100%, in favour of the minority spin.", "In this method it has few carriers, whose number rests on a slight overlap of the bands, so these figures are only rough.", "The remaining notes are on the crystal's structure and ground state.", "The magnetic order is undecided, since the lowest states are too close to rank with confidence."]}, "run_times": {"this_property": ["r²SCAN single point with band energies, 6 runs (14 atoms, 480 k-points, spin-polarised): from 34 s (bands at 113 k-points) to 56 s (bands at 423 k-points) on 16 vCPUs (AMD EPYC), summing to 4.6 min.", "BoltzTraP2, band interpolation and Boltzmann transport, 3 runs (14 atoms, 5 bands): from 3 s (113 irreducible k-points) to 4 s (846 irreducible k-points) on 4 vCPUs (AMD EPYC), summing to 10 s.", "Together these used 75 vCPU-minutes."]}}